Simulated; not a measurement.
{"formula": "BiZrS2", "space_group": "R-3m", "property": "orbital make-up of the electronic states", "method": {"name": "r²SCAN, with Löwdin's projections of the states", "program": "our DFT code", "known_error": "In our tests on 61 crystals, our DFT code and VASP agreed within 0.05 eV on a centre and 1 point on a share nine times in ten, but another choice of orbitals often changes a share by 10 to 60% of itself, and typically moves a centre by 0.1 eV, or by 0.3 for an early metal's d and 0.7 for a metal's p."}, "notes": ["Our DFT code projects the states on free atoms' orbitals, made orthogonal by Löwdin's method, and our own script averages over energy, so counts and shares are approximate.", "A shell's centre is the mean energy of the middle 80% of its filled states, over all its element's atoms, and its marks are the means around their 10% and 90% points. Its count includes its share of the bonds, so a formally empty shell has one too.", "Energies are from the Fermi level, and states are counted down to −17 eV. A shell may have gaps between its marks, so its centre is a mean and needn't be a level. Weight in a distant band can pull a mark far out, and the centre too.", "Densities of states are of both spins, and are converged to about 5%, except beside narrow peaks and in dips. Those at the Fermi level are averaged over about 0.1 eV, so beside a steep edge they take in its tail.", "The rest of the states lies in shells that aren't named, such as most elements' outer s, or in no orbital, as between the atoms. Most metals' empty p shells aren't projected on, so their neighbours' counts and shares take in part of that weight.", "These states are calculated without spin–orbit coupling, which would split Bi 6p."], "structure": {"cell": {"a": 3.582, "c": 26.416}, "sites": [["Bi", "3a", 0, 0, 0], ["Zr", "3b", 0, 0, 0.5], ["S", "6c", 0, 0, 0.1084]], "relaxed_in": "r²SCAN", "starting_structure": "a calculated one from the Alexandria database"}, "values": {"filled_shells": {"Bi 6s": {"electrons_per_atom": 1.9, "centre_eV": -10.98, "lower_mark_eV": -12.8, "upper_mark_eV": -6.9}, "Bi 6p": {"electrons_per_atom": 2.8, "centre_eV": -2.89, "lower_mark_eV": null, "upper_mark_eV": -0.4}, "Zr 4d": {"electrons_per_atom": 2.9, "centre_eV": null, "lower_mark_eV": null, "upper_mark_eV": -0.3}, "S 3p": {"electrons_per_atom": 4.6, "centre_eV": -4.1, "lower_mark_eV": -5.7, "upper_mark_eV": -2.6}}, "states_at_the_fermi_level_per_eV_per_atom": 0.48, "mean_states_per_eV_per_atom_in_ranges_from_the_fermi_level": {"−1.5 to 0 eV": 0.27, "−0.3 to 0 eV": 0.5, "0 to 0.3 eV": 0.44, "0 to 1.5 eV": 0.54}, "shares_at_the_fermi_level_percent": {"Zr 4d": 50, "Bi 6p": 31, "S 3p": 12, "Bi 6s": 1, "the rest": 6}, "states_at_the_fermi_level_per_eV_per_atom_of_its_element": {"Bi 6s": 0.024, "Bi 6p": 0.59, "Zr 4d": 0.96, "S 3p": 0.11}}, "ground_state": {"method": "r²SCAN", "program": "our DFT code", "energy_above_hull_meV_per_atom": 122, "magnetic_order": "none"}, "notes_on_the_results": {"notes": ["Part of Zr 4d lies far down, among the s bands, which pull its lower mark down to −10.4 eV, and can pull its centre too, which comes out at −3.90 eV, so neither is given as a value.", "Part of Bi 6p lies far down, among the s bands, which pull its lower mark down to −7.7 eV, so that isn't given as a value.", "Within 1.5 eV of the Fermi level the density of states, per eV and atom and averaged over about 0.1 eV, is highest (0.75) at the upper end of that range. Within 1.5 eV of the Fermi level it is lowest (0.12) at −1.45 eV."]}, "run_times": {"this_property": ["Our DFT code, r²SCAN single point with density of states (4 atoms, 12×12×12 k-mesh, 21×21×21 k-mesh for the density of states): 18 s on 16 vCPUs (AMD EPYC)."]}}